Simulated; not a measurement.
{"formula": "Cs4P2Se9", "space_group": "C2/c", "property": "effective masses", "method": {"name": "r²SCAN+rVV10 without spin–orbit coupling or phonons, as the bare bands' conductivity masses, averaged over each edge's carriers at 300 K", "program": "The DFT code and BoltzTraP2 26.3.1", "known_error": "We have no test on bands as narrow as its holes', whose masses depend strongly on the functional, and whose real carriers often hop as small polarons, while in our tests the electrons' masses of 12 semiconductors were 8% off HSE06's."}, "notes": ["A carrier's mass is the harmonic mean over directions.", "The distance to the next band is the least at one k-point, among the states within 0.1 eV of the edge.", "Coordinates of k are in the reciprocal axes of the conventional cell.", "The remaining notes are on the crystal's structure and ground state.", "The gap in r²SCAN+rVV10 is typically 20 to 30% too narrow, by our tests."], "values": {"electron_mass_mₑ": 2.1, "electron_masses_by_direction_mₑ": {"along b": 1.3, "at 11° from [10−1]": 2.5, "at 25° from [101]": 4.6}, "electron_density_of_states_mass_mₑ": 2.7, "effective_density_of_conduction_states_at_300_K_per_cm3": 1.1e+20, "conduction_bottom_at": "zone-boundary point k = (0.5, 0.5, −0.5)", "distance_to_the_next_conduction_band_eV": 0.03, "hole_mass_mₑ": 7.1, "hole_masses_by_direction_mₑ": {"at 16° from [10−1]": 5.4, "along b": 7.1, "at 19° from [101]": 10}, "hole_density_of_states_mass_mₑ": 9.1, "effective_density_of_valence_states_at_300_K_per_cm3": 6.9e+20, "valence_top_at": "zone-boundary point k = (0.5, 0.5, −0.5)", "distance_to_the_next_valence_band_eV": 0.0}, "structure": {"cell": {"a": 10.09, "b": 10.568, "c": 19.512, "beta": 93.48}, "sites": [["Cs", "8f", 0.034, 0.2511, 0.4756], ["Cs", "8f", 0.1599, 0.096, 0.8281], ["P", "8f", 0.2399, 0.0073, 0.6224], ["Se", "4e", 0, 0.4043, 0.25], ["Se", "8f", 0.0323, 0.4738, 0.8503], ["Se", "8f", 0.1281, 0.1242, 0.1811], ["Se", "8f", 0.1931, 0.2018, 0.646], ["Se", "8f", 0.2495, 0.4636, 0.9869]], "relaxed_in": "r²SCAN+rVV10", "starting_structure": "a calculated one from the Materials Project"}, "ground_state": {"method": "r²SCAN+rVV10", "program": "dft", "energy_above_hull_meV_per_atom": 0, "magnetic_order": "none"}, "run_times": {"this_property": ["r²SCAN+rVV10 single point with band energies, 5 runs (30 atoms, 15 k-points): from 22 s (bands at 23 k-points) to 4.2 min (bands at 320 k-points) on 16 vCPUs (AMD EPYC), summing to 12 min.", "BoltzTraP2, band interpolation and Boltzmann transport (30 atoms, 13 bands, 364 irreducible k-points): 5 s on 4 vCPUs (AMD EPYC).", "Together these used 3.1 vCPU-hours."]}}